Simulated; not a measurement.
{"formula": "Cs3GeCl6", "space_group": "P2_1/c", "property": "electric field gradients and quadrupole couplings", "method": {"name": "r²SCAN+rVV10", "program": "dft", "known_error": "In our tests on 74 crystals, none a known magnet or with a U, 83 quadrupole couplings lay typically 10% from the measured ones, but small ones can be far off, and in four salts with nearly degenerate d orbitals Fe's Mössbauer splittings were mostly 1.6 to 3 times too large."}, "notes": ["The gradients are for atoms at rest. Vzz is the tensor's principal value of largest size. A coupling is the size of eQVzz/h, for the isotope's tabulated quadrupole moment Q (Stone, IAEA, INDC(NDS)-0833, 2021). A site's number counts its element's sites in the structure's order.", "The gradients are those of the magnetic state, whose order, uneven filling of the orbitals or slight distortion can give a site a gradient or an asymmetry that the structure's symmetry forbids. Where it makes a site's atoms differ, the largest is given. An NQR line leaves out the hyperfine field of that order, which would split it.", "The remaining notes are on the crystal's structure and ground state.", "r²SCAN+rVV10 can choose the wrong magnetic order, or give one to a crystal that really has none."], "caution": "Some of these results are doubtful; see the notes after them.", "structure": {"cell": {"a": 7.531, "b": 8.218, "c": 13.491, "beta": 123.74}, "sites": [["Cs", "2a", 0, 0, 0], ["Cs", "4e", 0.2271, 0.0699, 0.7533], ["Ge", "2d", 0.5, 0, 0.5], ["Cl", "4e", 0.1899, 0.1542, 0.4664], ["Cl", "4e", 0.3037, 0.7397, 0.457], ["Cl", "4e", 0.363, 0.0227, 0.2871]], "relaxed_in": "r²SCAN+rVV10", "starting_structure": "a guess, made by putting other elements into a known structure and scaling its cell"}, "values": {"sites": {"Cs1": {"Vzz_1e21_V_per_m2": 2.69, "asymmetry": 0.86, "isotope": "133Cs", "quadrupole_coupling_size_MHz": 0.223, "highest_NQR_line_MHz": 0.044}, "Cs2": {"Vzz_1e21_V_per_m2": -4.39, "asymmetry": 0.18, "isotope": "133Cs", "quadrupole_coupling_size_MHz": 0.364, "highest_NQR_line_MHz": 0.078}, "Ge": {"Vzz_1e21_V_per_m2": 0.57, "asymmetry": 0.24, "isotope": "73Ge", "quadrupole_coupling_size_MHz": 2.72, "highest_NQR_line_MHz": 0.45}, "Cl1": {"Vzz_1e21_V_per_m2": 13.6, "asymmetry": 0.08, "Vzz_axis": "towards a neighbouring Ge", "isotope": "35Cl", "quadrupole_coupling_size_MHz": 26.9, "highest_NQR_line_MHz": 13.5}, "Cl2": {"Vzz_1e21_V_per_m2": 13.5, "asymmetry": 0.12, "Vzz_axis": "towards a neighbouring Ge", "isotope": "35Cl", "quadrupole_coupling_size_MHz": 26.7, "highest_NQR_line_MHz": 13.4}, "Cl3": {"Vzz_1e21_V_per_m2": 13.5, "asymmetry": 0.06, "Vzz_axis": "towards a neighbouring Ge", "isotope": "35Cl", "quadrupole_coupling_size_MHz": 26.7, "highest_NQR_line_MHz": 13.4}}}, "ground_state": {"method": "r²SCAN+rVV10", "program": "dft", "energy_above_hull_meV_per_atom": 108, "magnetic_order": "antiferromagnetic"}, "notes_on_the_results": {"notes": ["By Löwdin's projections, Cl1's p orbital along the axis of Vzz holds 1.63 electrons, and the two across it 1.88 each on average; Cl2's p orbital along the axis of Vzz holds 1.63 electrons, and the two across it 1.89 each on average; Cl3's p orbital along the axis of Vzz holds 1.62 electrons, and the two across it 1.88 each on average. These counts move charge from anions to cations, so they compare only between sites with like neighbours, and to about 0.03 electron. In our tests such counts followed large changes of a gradient, but not always those of about 10%.", "Where the asymmetry is near 1, Vzz's sign and axis say little.", "The remaining notes are on the crystal's structure and ground state.", "Where a spin is spread over several atoms, as here, the gap in r²SCAN+rVV10 was typically about half of HSE06's in our tests."]}, "run_times": {"this_property": ["r²SCAN+rVV10 single point with electric field gradients (40 atoms, 32 k-points, spin-polarised): 93 s on 16 vCPUs (Intel Xeon).", "r²SCAN+rVV10 single point (40 atoms, 32 k-points, spin-polarised): 3.1 min on 16 vCPUs (Intel Xeon).", "Together these used 75 vCPU-minutes."]}}